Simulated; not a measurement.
{"formula": "TlCuTcF6", "space_group": "P312", "property": "Bader charges", "method": {"name": "r²SCAN, with Bader's analysis of the density", "program": "our DFT code", "known_error": "In our tests on over 100 crystals, our DFT code's and VASP's mean charges of an element differed by 0.01 e in the median, and by about 0.3 e at most, in perchlorates, where our DFT code's match a calculation with all the electrons."}, "notes": ["A Bader charge is not an oxidation state: in a salt it's usually smaller, and in an alloy it also counts how the atoms share the space.", "Our own script averages the atoms' charges, and gives any maximum of the density on a bond between two like atoms of a non-metal or metalloid to those atoms.", "The values leave out spin–orbit coupling.", "The remaining notes are on the crystal's structure and ground state.", "r²SCAN can choose the wrong magnetic order, or give one to a crystal that really has none."], "caution": "The crystal's structure or ground state is in some doubt; see the notes after the results.", "structure": {"cell": {"a": 5.596, "c": 5.865}, "sites": [["Tl", "1a", 0, 0, 0], ["Cu", "1d", "1/3", "2/3", 0.5], ["Tc", "1f", "2/3", "1/3", 0.5], ["F", "6l", 0.386, 0.0328, 0.6845]], "relaxed_in": "r²SCAN", "starting_structure": "a calculated one from the Alexandria database"}, "values": {"mean_charges_e": {"Tl": 0.94, "Cu": 0.93, "Tc": 2.34, "F": -0.7}, "mean_basin_volumes_Å3": {"Tl": 32.2, "Cu": 12.7, "Tc": 10.8, "F": 15.7}}, "ground_state": {"method": "r²SCAN", "program": "our DFT code", "energy_above_hull_meV_per_atom": 98, "magnetic_order": "ferromagnetic", "kind_of_order_is_decided_in_this_method": false}, "notes_on_the_results": {"notes": ["The basins leave out 6% of the cell, where the density is under 0.001 electrons per bohr³.", "The remaining notes are on the crystal's structure and ground state.", "The magnetic order is undecided, since the lowest states are too close to rank with confidence.", "Without a U, the gap in r²SCAN of a compound with moments on an open d shell can be several times too narrow."]}, "run_times": {"this_property": ["Our DFT code, r²SCAN single point with Bader charges (9 atoms, 392 k-points, spin-polarised): 2.9 min on 4 vCPUs (Intel Xeon)."]}}